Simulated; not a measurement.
{"formula": "La2Ni3ZnSn4", "space_group": "P-4m2", "property": "Bader charges", "method": {"name": "r²SCAN, with Bader's analysis of the density", "program": "our DFT code", "known_error": "In our tests on over 100 crystals, our DFT code's and VASP's mean charges of an element differed by 0.01 e in the median, and by about 0.3 e at most, in perchlorates, where our DFT code's match a calculation with all the electrons."}, "notes": ["Sites are numbered by element in the order of the structure's list, and are given only where an element's atoms differ by 0.05 e or more.", "A Bader charge is not an oxidation state: in a salt it's usually smaller, and in an alloy it also counts how the atoms share the space.", "Our own script averages the atoms' charges, and gives any maximum of the density on a bond between two like atoms of a non-metal or metalloid to those atoms.", "Electrons between the atoms, as in an electride, count as an atom's unless the density has a maximum there.", "The values leave out spin–orbit coupling."], "values": {"mean_charges_e": {"La": 1.51, "Ni": -0.62, "Zn": -0.11, "Sn": -0.26}, "charges_of_unlike_sites_e": {"Ni1": -0.49, "Ni2": -0.68, "Sn1": -0.08, "Sn2": -0.08, "Sn3": -0.45}, "mean_basin_volumes_Å3": {"La": 22.8, "Ni": 17.1, "Zn": 16.8, "Sn": 23.7}}, "structure": {"cell": {"a": 4.457, "c": 10.495}, "sites": [["La", "2g", 0, 0.5, 0.248], ["Ni", "1a", 0, 0, 0], ["Ni", "2g", 0, 0.5, 0.6226], ["Zn", "1b", 0.5, 0.5, 0], ["Sn", "1c", 0.5, 0.5, 0.5], ["Sn", "1d", 0, 0, 0.5], ["Sn", "2g", 0, 0.5, 0.8635]], "relaxed_in": "r²SCAN", "starting_structure": "a calculated one from the Alexandria database"}, "ground_state": {"method": "r²SCAN", "program": "our DFT code", "energy_above_hull_meV_per_atom": 34, "magnetic_order": "none"}, "run_times": {"this_property": ["Our DFT code, r²SCAN single point with Bader charges (10 atoms, 432 k-points): 55 s on 4 vCPUs (AMD EPYC)."]}}